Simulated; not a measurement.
{"formula": "Zr2Pd2InBi", "space_group": "I-42d", "property": "refractive index and optical absorption", "method": {"name": "r²SCAN with spin–orbit coupling, by independent particles, with the shift that would give HSE06's gap without the coupling, and without excitons, local fields or phonons", "program": "dft", "known_error": "In our tests it missed 15 measured gaps of compounds of Tl, Pb or Bi by 0.4 eV on average, mostly too low, and eight refractive indices were 4% too high."}, "notes": ["Each transition is smeared by 0.1 eV, which limits how well an onset is placed.", "The onsets share the error of HSE06's gap. In our tests on nine compounds of Pd, Pt or Ir without moments, none an oxide, fluoride or chloride, HSE06 missed the measured gap by 0.3 eV on average, either way.", "The remaining notes are on the crystal's structure and ground state.", "Without spin–orbit coupling, the gap in r²SCAN of a compound of Pb, Bi or Po can be far wider than the real one, as it is in PbTe and Bi₂Te₃."], "values": {"refractive_index_at_long_wavelengths": 4.55, "electronic_permittivity": 20.7, "refractive_index_at_589_nm": 5.12, "refractive_index_at_589_nm_by_polarisation": {"across c": 5.04, "along c": 5.29}, "birefringence_at_long_wavelengths": 0.019, "birefringence_at_589_nm": 0.251, "abbe_number": null, "onset_of_direct_absorption_at_1_per_μm_eV": 0.86, "onset_above_band_gap_eV": 0.31, "onset_of_direct_absorption_at_10_per_μm_eV": 1.33, "direct_absorption_at_589_nm_per_μm": 53, "efficiency_of_an_ideal_solar_cell_0.5_μm_thick_by_direct_absorption_percent": 14.0}, "structure": {"cell": {"a": 6.414, "c": 12.87}, "sites": [["Zr", "8c", 0, 0, 0.2447], ["Pd", "8d", 0.247, 0.25, 0.125], ["In", "4a", 0, 0, 0], ["Bi", "4b", 0, 0, 0.5]], "relaxed_in": "r²SCAN", "starting_structure": "a calculated one from the Open Quantum Materials Database"}, "ground_state": {"method": "r²SCAN", "program": "dft", "energy_above_hull_meV_per_atom": 0, "magnetic_order": "none"}, "notes_on_the_results": {"notes": ["Every transition is moved up by 0.08 eV, which without the coupling would make the least direct gap 0.58 eV, as in HSE06. The coupling narrows r²SCAN's least direct gap by 0.03 eV, to 0.47 eV, which the shift makes 0.55 eV. It narrows r²SCAN's band gap by 0.03 eV, and the same change turns the 0.58 eV in HSE06 into 0.55 eV.", "Direct absorption that is under 1 per μm, but can still matter in a thick piece, begins at the least direct gap of 0.55 eV.", "The polarisations' onsets lie close together: their spread, from where one reaches 1 per μm to where all do, is 0.05 eV.", "Up to 8 eV, the mean ε₂, smoothed, has peaks of 26 at 2.3 eV and 11 at 5.4 eV.", "Light of 589 nm lies above the direct gap, so the index there is the real part of a complex one, which we haven't tested and which can change fast with the wavelength. The mean index doesn't rise from 656 nm to 486, where it is 5.27 and 4.15, so it has no Abbe number.", "Sunlight (AM1.5G) offers 64.8 mA/cm² above the band gap of 0.55 eV, of which a film 500 nm thick on a mirror, with no reflection at its front, absorbs 53.8. With only the radiative loss of a perfect absorber with that gap, a film's efficiency would be 14.0%.", "Without the coupling, by the same functional and shift, absorption would reach 1 per μm at 0.87 eV, which is 0.29 eV above its band gap of 0.58 eV; the spread between polarisations would be 0.08 eV; at 589 nm the absorption would be 53 per μm and the index 5.19; a film's efficiency would be 15.3%."]}, "run_times": {"this_property": ["r²SCAN single point (12 atoms, 32 k-points): 8 s on 4 vCPUs (AMD EPYC).", "HSE06 single point with band energies (12 atoms, 75 k-points, bands at 4 k-points): 92 s on 16 vCPUs (AMD EPYC).", "r²SCAN+SOC single point with band energies (12 atoms, 75 k-points, with a search for the band edges over many further k-points): 37 s on 16 vCPUs (AMD EPYC).", "r²SCAN+SOC ground state and band symmetries (12 atoms, 4×4×4 k-mesh): 70 s on 16 vCPUs (AMD EPYC).", "r²SCAN+SOC single point with independent-particle optics (12 atoms, 147 k-points, 3,969-point k-mesh for the optics, 180 empty bands): 32 min on 32 vCPUs (AMD EPYC).", "r²SCAN single point with independent-particle optics (12 atoms, 147 k-points, 3,969-point k-mesh for the optics, 90 empty bands): 5.7 min on 16 vCPUs (AMD EPYC).", "r²SCAN single point with independent-particle optics (12 atoms, 147 k-points, 90 empty bands): 12 min on 4 vCPUs (AMD EPYC).", "Together these used 20 vCPU-hours."]}}